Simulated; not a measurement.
{"formula": "Sr2ZnPN", "space_group": "P2_1/m", "property": "lattice thermal conductivity", "of": {"temperature_K": 300}, "method": {"name": "the phonons' Boltzmann equation with three-phonon, four-phonon and isotope scattering, and wave-like tunnelling between branches, on forces from r²SCAN", "program": "The DFT code, phono3py 4.13 and FourPhonon 1.3, with our own scripts for the force constants", "known_error": "In our test of r²SCAN near 300 K on 44 crystals that are bonded in three dimensions, it lay typically 13% above single crystals' measured values and 50% above polycrystals', and one in ten was off by a factor of 2."}, "notes": ["The crystal is taken as perfectly ordered, and any mixing of its elements on one kind of site, as in a solid solution, would usually lower the conductivity, and greatly if their masses differ widely.", "The conductivity is a mean over directions, for the perfect lattice as it is at 0 K, whether or not that survives to this temperature.", "The force constants were fitted to the forces in 142 randomly displaced supercells, with Born charges found by perturbation theory with r²SCAN.", "The strongest bonds set the cubic forces' share, which says little of a loosely held atom.", "The carriers' medians are weighted by the heat that each mode carries, and that of the free path needn't be the product of the other two. These medians follow whichever modes still carry the heat, so more scattering can raise them.", "Branches are counted from the lowest at each wavevector.", "The phonons' mesh has 945 wavevectors, and a listed mode's share of the heat is that of all its equivalent wavevectors together. The modes nearest Γ also stand for the longer waves that the mesh misses, so their shares, and those of the lowest frequencies, depend on the mesh.", "Tunnelling between branches is in the conductivity, and is left out of the shares of the heat and of the medians.", "An element's sites are numbered in the order in which the structure lists them.", "Wavevectors q are in the reciprocal axes of the conventional cell.", "The remaining notes are on the crystal's structure and ground state.", "The gap in r²SCAN is typically 20 to 30% too narrow, by our tests."], "values": {"conductivity_W_per_m_K": 4.4, "conductivity_by_axis_W_per_m_K": {"a": 3.7, "b": 5.9, "c": 3.3}, "principal_conductivities_W_per_m_K": [3.1, 4.3, 5.9], "isotopically_pure_conductivity_W_per_m_K": 4.5, "conductivity_in_100_nm_grains_W_per_m_K": 3.0, "conductivity_by_axis_within_one_100_nm_grain_W_per_m_K": {"a": 2.4, "b": 4.3, "c": 2.1}, "frequency_below_which_heat_is_carried_in_100_nm_grains_cm-1": {"50%": 74, "90%": 155}, "percent_of_heat_by_the_lowest_three_branches_in_100_nm_grains": 55, "lattice_thermal_diffusivity_mm2_per_s": 2.6, "isochoric_heat_capacity_MJ_per_m3_K": 1.73, "heat_carriers": {"median_free_path_nm": 31, "median_speed_km_per_s": 2.5, "median_lifetime_ps": 11, "percent_of_heat_capacity_that_carries_half_the_heat": 1.3}, "frequency_below_which_heat_is_carried_cm-1": {"50%": 55, "90%": 137}, "percent_of_heat_by_frequency_cm-1": {"0 to 20": 9, "20 to 40": 25, "40 to 60": 20, "60 to 80": 14, "80 to 100": 10, "100 to 120": 8, "120 to 140": 5, "140 to 160": 3, "160 to 180": 1, "180 to 200": 1, "over 200": 5}, "percent_of_heat_by_branch": {"1": 19, "2": 25, "3": 23, "4": 6, "5": 5, "6": 3, "7 to 30": 19}, "modes_that_carry_the_most_heat": [{"branch": 3, "at": "q = (0, 1/15, 0)", "equivalent_wavevectors": 2, "frequency_cm-1": 33, "speed_km_per_s": 5.6, "lifetime_ps": 54, "percent_of_heat": 3.0}, {"branch": 2, "at": "q = (0, 1/15, 1/7)", "equivalent_wavevectors": 4, "frequency_cm-1": 25, "speed_km_per_s": 3.1, "lifetime_ps": 78, "percent_of_heat": 2.2}, {"branch": 3, "at": "q = (1/9, 1/15, 0)", "equivalent_wavevectors": 4, "frequency_cm-1": 42, "speed_km_per_s": 5.1, "lifetime_ps": 25, "percent_of_heat": 1.9}, {"branch": 1, "at": "q = (1/9, 0, 0)", "equivalent_wavevectors": 2, "frequency_cm-1": 16, "speed_km_per_s": 2.8, "lifetime_ps": 140, "percent_of_heat": 1.8}, {"branch": 3, "at": "q = (0, 0, 1/7)", "equivalent_wavevectors": 2, "frequency_cm-1": 27, "speed_km_per_s": 4.7, "lifetime_ps": 46, "percent_of_heat": 1.8}, {"branch": 2, "at": "q = (1/9, 1/15, −1/7)", "equivalent_wavevectors": 4, "frequency_cm-1": 26, "speed_km_per_s": 2.9, "lifetime_ps": 70, "percent_of_heat": 1.7}, {"branch": 2, "at": "q = (1/9, 0, 0)", "equivalent_wavevectors": 2, "frequency_cm-1": 17, "speed_km_per_s": 2.9, "lifetime_ps": 120, "percent_of_heat": 1.7}, {"branch": 2, "at": "q = (0, 1/15, 0)", "equivalent_wavevectors": 2, "frequency_cm-1": 17, "speed_km_per_s": 3.0, "lifetime_ps": 95, "percent_of_heat": 1.5}], "heat_capacity_weighted_anharmonic_linewidth_percent_of_frequency": 1.6, "cubic_forces_at_classical_thermal_displacements_percent_of_harmonic": 19, "four_phonon_percent_of_heat_carrying_phonons_scattering": 6, "tunnelling_percent_of_conductivity": 3}, "structure": {"cell": {"a": 6.794, "b": 3.947, "c": 8.505, "beta": 108}, "sites": [["Sr", "2e", 0.1826, 0.25, 0.3794], ["Sr", "2e", 0.2042, 0.25, 0.966], ["Zn", "2e", 0.5281, 0.25, 0.7475], ["P", "2e", 0.6753, 0.25, 0.3003], ["N", "2e", 0.824, 0.25, 0.8264]], "relaxed_in": "r²SCAN", "starting_structure": "a calculated one from the Alexandria database"}, "ground_state": {"method": "r²SCAN", "program": "dft", "energy_above_hull_meV_per_atom": 0, "magnetic_order": "none"}, "notes_on_the_results": {"notes": ["The direction of the lowest principal value lies 25° from c.", "The conductivity would be 7% higher without four-phonon scattering, and 1% lower in the relaxation-time approximation.", "Our own correction for the longest sound waves, which phono3py's mesh samples poorly, gives 11% of the conductivity.", "The grains' walls are taken to scatter every phonon. The conductivity in grains includes 0.15 W/(m K) of tunnelling, which was calculated again with the walls' scattering added to the modes' widths. The values by axis within one grain include tunnelling.", "Tunnelling isn't calculated again for the mean values without four-phonon scattering and with one isotope of each element, but is held at 0.14 W/(m K).", "By the fitted force constants, the lowest optical mode at Γ is 73 cm⁻¹, with 63% of its kinetic energy on Sr (48% on Sr1 and 15% on Sr2) and 33% on Zn; and the lowest mode of the waves that double the cell, at q = (0, 0, 1/2), is 46 cm⁻¹, moving the atoms mostly along a, with 57% of its kinetic energy on Sr (42% on Sr2 and 15% on Sr1) and 28% on Zn. A mode can be low because its atoms are heavy, so these shares needn't show which atom is held most loosely.", "A separate calculation of its harmonic spectrum, by frozen waves, found no imaginary mode at its own wavevectors."]}, "run_times": {"this_property": ["Drawing of randomly displaced supercells: 1 s on 4 vCPUs (AMD EPYC).", "r²SCAN single point, 108 runs: from 7 s (40 atoms, 10 k-points) to 33 s (50 atoms, 24 k-points) on 16 vCPUs (AMD EPYC), summing to 21 min.", "r²SCAN single point, 38 runs: from 19 s (30 atoms, 10 k-points) to 27 s (30 atoms, 12 k-points) on 4 vCPUs (AMD EPYC), summing to 15 min.", "r²SCAN DFPT permittivity and Born charges with their ground state (10 atoms, 72 k-points, 360-point k-mesh for the density and further k-points of its own for the field's response): 76 s on 16 vCPUs (AMD EPYC).", "phono3py and FourPhonon, phonon Boltzmann transport with three-phonon scattering and randomly sampled four-phonon processes, after a fit of force constants to given forces (10 atoms, 945 three-phonon q-points): 5.0 min on 16 vCPUs (AMD EPYC).", "Together these used 8.3 vCPU-hours."]}}